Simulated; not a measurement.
{"formula": "SrCa3F8", "space_group": "Pm-3m", "property": "orbital make-up of the electronic states", "method": {"name": "r²SCAN, with Löwdin's projections of the states", "program": "our DFT code", "known_error": "In our tests on 61 crystals, our DFT code and VASP agreed within 0.05 eV on a centre and 1 point on a share nine times in ten, but another choice of orbitals often changes a share by 10 to 60% of itself, and typically moves a centre by 0.1 eV, or by 0.3 for an early metal's d and 0.7 for a metal's p."}, "notes": ["Our DFT code projects the states on free atoms' orbitals, made orthogonal by Löwdin's method, and our own script averages over energy, so counts and shares are approximate.", "A shell's centre is the mean energy of the middle 80% of its filled states, over all its element's atoms, and its marks are the means around their 10% and 90% points. Its count includes its share of the bonds, so a formally empty shell has one too.", "What a shell has below the lowest energy that is counted, as in the 2s bands of N, O and F, is left out, so its count can be short.", "Energies are from the valence-band top, and states are counted down to −12 eV. A shell may have gaps between its marks, so its centre is a mean and needn't be a level. Weight in a distant band can pull a mark far out, and the centre too.", "The shares of the highest filled and the lowest empty state are means over any states that are degenerate with them. Those within 0.3 eV can differ, since a flatter band nearby can outweigh that state.", "The empty d shells of Sr and Ca are projected on for the shares, and not for the counts.", "The d shells of Sr and Ca are wide enough to take in part of the neighbours' states, so their weight in the filled states can be too high.", "The remaining notes are on the crystal's structure and ground state.", "The gap of a halide in r²SCAN is typically 25 to 35% too narrow, by our tests."], "caution": "Some of these results are doubtful; see the notes after them.", "values": {"filled_shells": {"F 2p": {"electrons_per_atom": 5.8, "centre_eV": -1.07, "lower_mark_eV": -1.9, "upper_mark_eV": -0.3}}, "shares_within_0.3_eV_of_the_valence_band_top_percent": {"F 2p": 98, "Ca 3d": 1, "the rest": 1}, "shares_within_0.3_eV_of_the_conduction_band_bottom_percent": {"Ca 3d": 7, "F 2p": 2, "the rest": 91}, "shares_of_the_highest_filled_state_percent": {"F 2p": 100}, "shares_of_the_lowest_empty_state_percent": {"Ca 3d": 5, "F 2p": 1, "the rest": 94}}, "structure": {"cell": {"a": 5.531}, "sites": [["Sr", "1a", 0, 0, 0], ["Ca", "3c", 0, 0.5, 0.5], ["F", "8g", 0.2561, 0.2561, 0.2561]], "relaxed_in": "r²SCAN", "starting_structure": "a calculated one from the Alexandria database"}, "ground_state": {"method": "r²SCAN", "program": "our DFT code", "energy_above_hull_meV_per_atom": 13, "magnetic_order": "none"}, "notes_on_the_results": {"notes": ["The rest of the states lies in shells that aren't named, such as most elements' outer s, or in no orbital, as between the atoms. At the conduction-band bottom it is so large that the named shells are a poor description. Most metals' empty p shells aren't projected on, so their neighbours' counts and shares take in part of that weight."]}, "run_times": {"this_property": ["Our DFT code, r²SCAN single point with density of states, 2 runs (12 atoms, 5×5×5 k-mesh, 10×10×10 k-mesh for the density of states): 6 s each on 16 vCPUs (AMD EPYC).", "Of these, the runs added for the analysis of the shells (methods run: r²SCAN) used 96 vCPU-seconds.", "Of these, the runs added for the analysis of the band edges (methods run: r²SCAN) used 96 vCPU-seconds.", "A calculation may also rest on runs that weren't added for it."]}}